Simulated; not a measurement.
{"material": "amorphous Sn₄₀In₂₈Al₂₅Ga₇ oxide", "nominal_atomic_percent": {"Al": 9.26, "Ga": 2.59, "In": 10.37, "O": 62.96, "Sn": 14.81}, "how_its_cells_were_made": "The learned potential PET-MAD-S 1.6 cooled 6 melts of about 100 atoms (starting temperature 3500 to 4100 K) at 78 to 240 K/ps, with its pressure corrected to DFT's, to 45% of their starting temperature, and then to 300 K in a few ps. VASP, in r²SCAN+rVV10 without spin, then relaxed each glass's atoms and volume at 0 K. Springs kept the hot anions from pairing. So fast a quench leaves more disorder than a real glass has, and the composition may really crystallise or unmix.", "cells": 6, "density": {"method": "The volume that VASP's r²SCAN+rVV10 gave after the learned potential's quench.", "known_error": "It was 4% from the measured density (root mean square) in 45 oxide glasses and dense films.", "g_per_cm3": 5.97}, "thermal_conductivity": {"method": "Calculated by the harmonic theory of Allen and Feldman, in r²SCAN+rVV10 without spin, by our plane-wave PAW DFT code. That relaxed each cell's atoms again at its volume, to 0.003 eV/Å, and found its force constants by perturbation theory, at 500 eV and Γ. They were interpolated to 4×4×4 wavevectors, with the long-ranged forces of the Born charges. A mode's diffusivity sums its couplings to the others by the heat flux, and we gave that sum's delta function a Gaussian's standard deviation of 1.2 meV, which is four spacings of the lower half of the modes. The modes have Bose–Einstein statistics, and the structure is frozen at every temperature. Anharmonicity, the long free paths of sound waves, any electrons' heat and a film's interfaces are left out.", "known_error": "It usually reads low, and it failed its check on films. For about 55 bulk oxide glasses at room temperature, it gave a median 0.8 of the measured value, and 0.65 to 1.1 for eight in ten. About a quarter of those were measured as diffusivities, which we multiplied by our own heat capacities. For 19 oxide and nitride films the median was 0.8 too, but that range was 0.5 to 1.6, and it predicted the changes between one laboratory's films no better than assuming none. In–Zn and In–Ga–Zn oxides read 0.45 to 0.75, and no oxide of Hf or Zr could be checked. Other temperatures are nearly unchecked, and the cold values can be much lower still, as Si₃N₄'s was at 100 K.", "numerical_tests": "In tests on three to fourteen oxide cells each, other k-points, a higher cutoff or HSE06 moved the value at 300 K by under 2%. Twice the atoms moved Al₂O₃'s by 2%, and SiO₂'s by −1 ± 8%. VASP's force constants, with our own sum, agreed within 3% in two cells.", "at_300_k_w_per_m_k": 0.809, "its_standard_error_over_the_cells": 0.02, "by_cell_at_300_k_w_per_m_k": {"1": 0.813, "2": 0.874, "3": 0.796, "4": 0.819, "5": 0.799, "6": 0.751}, "thermal_diffusivity_at_300_k_mm2_per_s": 0.324, "by_temperature_w_per_m_k": {"100 K": 0.411, "150 K": 0.562, "200 K": 0.672, "250 K": 0.752, "300 K": 0.809, "400 K": 0.88, "500 K": 0.919, "600 K": 0.943}}, "minimum_thermal_conductivity": {"method": "Cahill and Pohl's formula, for comparison, with the speeds of sound from Voigt's averages of VASP's r²SCAN+rVV10 elastic constants. For those a learned potential proposed how the ions follow a strain.", "known_error": "For about 75 oxides and nitrides, the value at 300 K was a median 1.0 times the measured one, and 0.7 to 1.6 for eight in ten. Such cells' Young's moduli average about a fifth under the measured ones, so the speeds are probably a tenth low.", "longitudinal_and_transverse_speeds_km_per_s": [5.67, 2.94], "at_300_k_w_per_m_k": 1.0, "at_high_temperature_w_per_m_k": 1.2}, "thermodynamics": {"method": "Our harmonic sums over the same r²SCAN+rVV10 modes of our DFT code, at constant volume.", "known_error": "They weren't checked against measurements. They leave out anharmonicity, expansion, the glass transition and the configurational entropy.", "heat_capacity_j_per_g_k": {"100 K": 0.165, "150 K": 0.252, "200 K": 0.323, "250 K": 0.377, "300 K": 0.418, "400 K": 0.471, "500 K": 0.501, "600 K": 0.519}, "vibrational_entropy_at_300_k_j_per_k_and_mole_of_atoms": 18.6, "zero_point_energy_mev_per_atom": 72.0}, "vibrations": {"method": "Our sums over the same harmonic r²SCAN+rVV10 modes and Allen–Feldman diffusivities of our DFT code, with the cells pooled. A participation ratio is 1 where all atoms share a mode's energy equally.", "known_error": "They weren't checked against measurements. In four cells of various glasses, VASP's wavenumbers agreed within about 5 cm⁻¹ (root mean square). So small a cell describes the lowest band poorly, and overstates a localised mode's participation ratio.", "columns": ["per cent of the modes", "their mean diffusivity in mm²/s", "per cent of the conductivity at 300 K", "their mean participation ratio at Γ", "per cent of the infrared intensity at Γ, by the Born charges of every cell"], "by_wavenumber_per_cm": {"0 to 50": [1.0, 1.204, 5.2, 0.14, 0.1], "50 to 100": [6.5, 0.521, 14.1, 0.22, 0.9], "100 to 150": [9.4, 0.43, 16.4, 0.28, 1.8], "150 to 200": [8.8, 0.377, 13.1, 0.35, 3.3], "200 to 250": [8.4, 0.323, 10.4, 0.38, 5.6], "250 to 300": [7.3, 0.274, 7.2, 0.39, 6.8], "300 to 350": [6.8, 0.249, 5.8, 0.36, 7.7], "350 to 400": [6.3, 0.233, 4.7, 0.33, 6.6], "400 to 450": [6.4, 0.243, 4.6, 0.32, 9.5], "450 to 500": [6.3, 0.259, 4.5, 0.32, 11.6], "500 to 550": [6.6, 0.26, 4.3, 0.3, 11.9], "550 to 600": [5.9, 0.245, 3.4, 0.28, 9.4], "600 to 650": [5.5, 0.214, 2.5, 0.25, 7.6], "650 to 700": [4.7, 0.198, 1.7, 0.2, 5.8], "700 to 750": [4.3, 0.173, 1.2, 0.15, 4.4], "750 to 800": [3.0, 0.126, 0.6, 0.11, 2.9], "800 to 850": [1.9, 0.084, 0.2, 0.06, 2.4], "850 to 900": [0.8, 0.051, 0.0, 0.04, 1.3], "900 to 950": [0.1, 0.039, 0.0, 0.03, 0.3], "950 to 1000": [0.1, 0.022, 0.0, 0.02, 0.2]}}, "dielectric_response": {"method": "Perturbation theory in r²SCAN+rVV10 by our DFT code, on a shifted 2×2×2 mesh, with the ions' part from the harmonic modes at Γ. One soft mode can dominate that part in a cell, so these are medians over every cell.", "known_error": "These weren't themselves checked against measurements. In 356 oxide cells both constants were a median 2% above those of a method in VASP, whose static constant erred by about 25% against measured oxides. That one was 1.6 to 1.8 times too high for five of nine films with much La or Zr, and only 0.4 to 0.6 of the four highest measured constants, those of Nb₂O₅, SrTa₂O₆, LaLuO₃ and a bismuth borate.", "electronic_dielectric_constant": 3.93, "static_dielectric_constant": 12.9, "mean_born_charges_e": {"Al": 2.91, "Ga": 2.99, "In": 3.33, "O": -2.04, "Sn": 4.01}}, "notes_on_the_results": {"remarks": ["1 of the 6 melts showed Bragg peaks at first, and ended amorphous only when cooled again, faster."]}, "run_times": ["r²SCAN+rVV10 relaxation, perturbation theory with a field and Allen–Feldman sums in our DFT code, 6 runs (97 to 100 atoms): 495 to 613 s each on 16 vCPUs (AMD EPYC, Intel Xeon)."]}